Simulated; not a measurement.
{"formula": "HgTe", "space_group": "P3_221", "property": "point defect", "of": {"defect": "La on Hg's site"}, "method": {"name": "HSE06 supercell at one k-point, with the atoms held where r²SCAN+rVV10 left them after a search in PBEsol, and corrected for its size", "program": "VASP 6.6.1, with our DFT code for the band gap and the permittivities, and pydefect 0.10.1 for the correction", "known_error": "Twenty donors' levels were 0.13 eV from measured ones on average, but the eight deeper than 0.1 eV were 0.3 off and the worst 1.2."}, "notes": ["Charges from +1 to −1 were calculated, in a supercell of 54 atoms whose images lie 13.0 Å apart. There, at one mean-value k-point, away from Γ, VASP relaxed nine defect structures with PBEsol, and then, with r²SCAN+rVV10, the best at each charge that the defect held. A relaxation stops, often at its first step in the second functional, once it is predicted to gain under 4 meV more in the first or 8 meV in the second, and that gain is counted. One that runs out of steps may have up to 50 meV left. The size correction (after Kumagai and Oba) uses a static permittivity of 28 to 42 by axis.", "Where La has a partly filled d or f shell, its levels are less sure, since its structures and spins are r²SCAN's, and a hybrid too can misplace such a shell.", "Only the nearest neighbours are listed, so longer bonds may be left out.", "A shallow level's depth isn't the hybrid's own, since the model takes its mass and permittivity from the study in r²SCAN.", "The remaining notes are on the crystal's structure and ground state.", "Without spin–orbit coupling, a narrow gap in r²SCAN+rVV10 of a compound of Sb, Te, Hg or Tl can be too wide as well as too narrow."], "structure": {"cell": {"a": 4.558, "c": 10.284}, "sites": [["Hg", "3a", 0.3374, 0, "2/3"], ["Te", "3b", 0.4695, 0, "1/6"]], "relaxed_in": "r²SCAN+rVV10", "starting_structure": "a calculated one from the Materials Project"}, "values": {"host_band_gap_eV": 0.95, "stable_charges": [1, 0], "transition_levels": [{"charges": "+1/0", "above_valence_band_eV": 0.95, "below_conduction_band_eV": 0.0, "kind": "shallow donor"}]}, "ground_state": {"method": "r²SCAN+rVV10", "program": "our DFT code", "energy_above_hull_meV_per_atom": 9, "magnetic_order": "none"}, "notes_on_the_results": {"notes": ["VASP then ran HSE06 on two of the defect's structures and on the perfect cell, with the atoms held. Those are the states that were stable in r²SCAN or might become so, and the hybrid hasn't tested any other charge. The valence-band top is the perfect cell's highest level, moved by r²SCAN's step from its k-point to the true top, and the gap of 1.0 eV is HSE06's by our DFT code. These values leave out spin–orbit coupling, which narrows the ground state's gap by 0.04 eV.", "As the Fermi level rises through the gap, the defect's charge goes from +1 to 0. (+1/0) is shallow: no deeper state of its electron was found, and a hydrogen-like model with a calculated band mass of 0.34 free-electron masses binds it by under 0.01 eV. No negative state was found to be stable in the gap (though the crossing (+1/−1) lies only 0.08 eV inside the conduction band).", "Counting from the valence-band top, the study from r²SCAN+rVV10's energies, in the same gap, has (+1/−1) at 0.90 eV.", "At a charge of +1, it has 6 Te at 3.06 to 3.51 Å, where Hg had 4 Te at 2.73 to 3.19 Å, and lies 0.7 Å off the site.", "The remaining notes are on the crystal's structure and ground state.", "The crystal lies 9 meV per atom above another structure of this formula, a measured one (COD 1537778) in space group F-43m."]}, "run_times": {"this_property": ["Our DFT code, r²SCAN single point, 2 runs (6 atoms): 9 s (75 k-points) and 18 s (243 k-points) on 4 vCPUs (Intel Xeon Platinum 8488C).", "Our DFT code, r²SCAN single point with band energies, 3 runs (6 atoms, 144 k-points): from 12 s (bands at 18 k-points) to 29 s (bands at 113 k-points) on 4 vCPUs, summing to 59 s.", "Our DFT code, HSE06 single point with band energies (6 atoms, 108 k-points, bands at 4 k-points): 56 s on 16 vCPUs (AMD EPYC).", "Our DFT code, r²SCAN DFPT Γ-point phonons, permittivity and Born charges with their ground state (6 atoms, 144 k-points, 576-point k-mesh for the density and further k-points of its own for the field's response): 76 s on 16 vCPUs (AMD EPYC).", "pydefect, finite-size charge corrections, 10 runs: 2 to 3 s each on 4 vCPUs (AMD EPYC), summing to 23 s.", "Its runs, timed or not, include those on the perfect crystal, and the semilocal search for the defect's structures."]}}